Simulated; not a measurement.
{"material": "amorphous In₇₆Sn₁₇Hf₇ oxide", "family": "amorphous oxide semiconductors", "design": {"base": "In", "second": "Sn", "second_percent": 17, "third": "Hf", "third_percent": 7, "fourth": null, "fourth_percent": 0}, "nominal_atomic_percent": {"Hf": 2.67, "In": 29.01, "O": 61.83, "Sn": 6.49}, "method": "One cell of this glass, which learned potentials quenched from the melt and DFT then relaxed. One cell's values scatter about the glass's. Springs kept the hot anions from pairing. So fast a quench leaves more disorder than a real glass has, and the composition may really crystallise or unmix. VASP then calculated the cells in r²SCAN+rVV10 at one k-point, without spin. A cell counts as relaxed if no force is over 0.15 eV/Å. A learned potential proposes how the ions follow a strain or a field, and directions in which it slides are pinned. That can leave one cell's modulus a fifth too high. The moduli are Voigt's averages, an upper bound. Neighbours are counted within 1.32 times the cation's usual distance to its three nearest anions, and their means are over the cations. The mean bond length averages each kind of bond's median. The formation energy is from the elements' crystals and molecules, whose runs had their own cutoff and k-meshes, with no correction. The electrons' responses are plain r²SCAN's. ε∞ is from our DFT code, by perturbation theory on a 3×3×3 mesh, with the cells as VASP had relaxed them. The ions' part of κ is VASP's, with Born charges from a finite field at one k-point. The spectrum is VASP's, of independent electrons on a 3×3×3 mesh, with the empty bands raised by HSE06's shift. Tauc's line is fitted where α is 30,000 to 200,000 per cm, and no gap is given where it ends well below the cells' lowest transitions. The index is at 633 nm, from our DFT code's ε∞, with that spectrum's dispersion.", "check_against_measurements": {"summary": "Against measurements on dense films and bulk glasses of oxides and oxynitrides, this method's mean error, and its root-mean-square error in a change, were: density 1% low and 5% (45 cases); Young's modulus 18% low and 21% (29 cases); index 1% high and 3% (34 cases); dielectric constant κ 3% low and 37% (76 cases); Tauc gap 13% low and 23% (31 cases, and 1 with no value). Over amorphous materials of all sorts, they were 1% high and 2% for 50 bond lengths, and 1% high and 13% for 53 coordination numbers. No formation energy or thermal conductivity was compared. Those cases had ε∞ from VASP's finite field at one k-point, so the index and κ with our DFT code's ε∞ haven't been compared with measurements.", "properties": {"density": {"bar": "met", "least_change_taken_as_resolved": "12%"}, "Young's modulus": {"bar": "missed, with an error in a change of 21% (23% among films), against a bar of 11% and 64% for predicting no change", "least_change_taken_as_resolved": "26%"}, "refractive index": {"bar": "missed, with an error in a change of 4.1% among films, against a bar of 3.5% and 19% for predicting no change", "least_change_taken_as_resolved": "7%"}, "dielectric constant κ": {"bar": "missed, with an error in a change of 37% (45% among films), against a bar of 15% and 90% for predicting no change", "least_change_taken_as_resolved": "57%"}, "mean bond length": {"bar": "missed, with an error in a change of 2.7% among films, against a bar of 2% and 22% for predicting no change", "least_change_taken_as_resolved": "4%"}, "mean coordination number": {"bar": "missed, with an error in a change of 13% (15% among films), against a bar of 10% and 69% for predicting no change", "least_change_taken_as_resolved": "17%"}}}, "atoms_in_the_cell": {"Hf": 3, "In": 28, "O": 60, "Sn": 6}, "density_g_per_cm3": 6.972, "youngs_modulus_gpa": 92.879, "mean_coordination": 5.649, "mean_bond_length_angstrom": 2.133, "formation_energy_ev_per_atom": -1.951, "static_dielectric_constant": 15.895, "refractive_index": 2.144, "bulk_modulus_gpa": 95.394, "shear_modulus_gpa": 34.715, "electronic_dielectric_constant": 4.354, "hse06_gap_between_levels_at_gamma_ev": 2.272, "failures": [], "structure_from_the_learned_potential": {"cubic_cell_side_angstrom": 10.887, "positions_angstrom": {"Hf": [[10.649, 7.128, 2.012], [2.627, 9.667, 3.295], [6.773, 3.702, 2.831]], "In": [[1.601, 1.876, 5.068], [3.816, 1.662, 1.916], [5.256, 9.668, 0.512], [1.067, 2.725, 10.038], [6.93, 1.104, 7.677], [3.143, 7.194, 1.157], [6.961, 3.619, 10.307], [8.711, 9.651, 1.758], [9.594, 2.975, 7.595], [7.206, 5.986, 7.998], [4.329, 4.023, 7.543], [2.72, 7.614, 5.888], [9.256, 5.518, 5.0], [3.993, 1.569, 9.604], [1.552, 9.863, 10.812], [4.922, 1.984, 4.932], [9.089, 1.148, 10.82], [4.311, 7.383, 9.145], [5.989, 6.206, 4.727], [0.254, 0.898, 2.255], [9.469, 5.502, 10.043], [3.272, 4.704, 3.889], [10.056, 3.891, 2.281], [10.862, 7.93, 7.774], [5.63, 9.578, 3.782], [6.93, 6.92, 1.187], [8.677, 1.581, 4.375], [0.575, 0.227, 7.999]], "O": [[2.054, 0.727, 9.507], [8.611, 3.734, 3.873], [1.38, 8.268, 1.526], [7.503, 1.789, 9.582], [6.681, 9.053, 2.014], [7.085, 5.776, 2.949], [10.565, 5.419, 0.856], [8.943, 0.764, 2.397], [0.553, 1.98, 6.813], [2.537, 3.44, 8.495], [10.537, 10.506, 0.705], [2.224, 0.128, 1.715], [0.814, 9.544, 6.583], [3.016, 5.997, 10.139], [2.825, 2.798, 0.328], [10.289, 1.61, 9.124], [8.051, 3.473, 1.203], [7.919, 10.209, 10.729], [0.118, 4.368, 9.023], [3.769, 9.302, 5.033], [9.85, 8.596, 3.172], [1.487, 6.581, 7.268], [6.785, 8.172, 4.722], [3.448, 8.821, 10.537], [3.322, 1.02, 6.12], [9.162, 7.261, 8.869], [6.899, 8.059, 7.652], [5.099, 5.912, 7.81], [10.439, 4.528, 6.372], [8.975, 7.619, 0.93], [0.323, 9.357, 9.197], [5.3, 4.16, 4.313], [5.556, 2.566, 6.858], [3.604, 8.585, 7.569], [4.911, 0.753, 0.404], [9.569, 7.862, 5.986], [0.999, 10.815, 4.089], [10.69, 2.462, 0.824], [10.558, 5.74, 3.452], [8.342, 1.926, 6.395], [7.347, 5.729, 10.353], [3.951, 6.534, 4.65], [4.095, 8.736, 2.298], [8.346, 10.209, 7.854], [6.141, 8.187, 10.188], [5.182, 3.396, 1.543], [7.501, 5.62, 5.99], [8.294, 4.287, 8.604], [5.094, 0.183, 8.453], [0.026, 2.421, 3.696], [2.694, 4.199, 5.936], [6.151, 10.545, 5.933], [4.316, 0.27, 3.449], [5.0, 6.2, 0.939], [6.629, 1.867, 3.735], [3.08, 2.593, 3.71], [4.964, 3.557, 9.661], [2.673, 5.252, 1.978], [8.989, 10.393, 5.049], [1.465, 8.166, 4.251]], "Sn": [[7.807, 9.135, 6.154], [10.693, 9.275, 4.85], [1.286, 4.567, 7.342], [4.279, 10.287, 6.778], [7.876, 8.854, 9.298], [3.909, 4.536, 0.381]]}}, "structure_relaxed_by_dft": {"cubic_cell_side_angstrom": 10.89, "positions_angstrom": {"Hf": [[10.656, 7.137, 2.028], [2.635, 9.667, 3.297], [6.786, 3.676, 2.798]], "In": [[1.594, 1.858, 5.099], [3.806, 1.676, 1.911], [5.256, 9.683, 0.509], [1.062, 2.717, 10.046], [6.924, 1.101, 7.669], [3.137, 7.199, 1.151], [6.943, 3.633, 10.276], [8.729, 9.663, 1.745], [9.595, 2.965, 7.611], [7.222, 6.011, 7.995], [4.334, 4.031, 7.531], [2.749, 7.592, 5.89], [9.287, 5.524, 5.029], [3.979, 1.568, 9.584], [1.548, 9.873, 10.824], [4.926, 1.976, 4.925], [9.032, 1.24, 0.013], [4.312, 7.37, 9.173], [6.009, 6.19, 4.708], [0.263, 0.902, 2.266], [9.481, 5.508, 10.051], [3.282, 4.692, 3.89], [10.089, 3.895, 2.305], [10.866, 7.93, 7.778], [5.642, 9.583, 3.779], [6.919, 6.944, 1.161], [8.688, 1.586, 4.384], [0.507, 0.211, 8.048]], "O": [[2.037, 0.715, 9.516], [8.609, 3.757, 3.856], [1.38, 8.284, 1.546], [7.476, 1.798, 9.561], [6.693, 9.065, 2.01], [7.032, 5.752, 2.887], [10.561, 5.427, 0.875], [8.945, 0.774, 2.404], [0.526, 1.94, 6.837], [2.539, 3.408, 8.481], [10.538, 10.53, 0.707], [2.233, 0.129, 1.726], [0.792, 9.56, 6.607], [2.957, 5.986, 10.112], [2.819, 2.805, 0.327], [10.258, 1.627, 9.179], [8.064, 3.346, 1.152], [7.926, 10.247, 10.733], [0.129, 4.381, 9.048], [3.778, 9.299, 5.033], [9.856, 8.602, 3.178], [1.487, 6.588, 7.264], [6.785, 8.166, 4.724], [3.445, 8.824, 10.54], [3.324, 1.01, 6.117], [9.162, 7.269, 8.882], [6.909, 8.085, 7.653], [5.113, 5.916, 7.828], [10.459, 4.51, 6.38], [8.985, 7.62, 0.94], [0.311, 9.328, 9.23], [5.317, 4.135, 4.296], [5.554, 2.563, 6.851], [3.629, 8.561, 7.573], [4.887, 0.759, 0.392], [9.572, 7.849, 5.985], [1.006, 10.808, 4.091], [10.738, 2.486, 0.864], [10.581, 5.745, 3.47], [8.334, 1.941, 6.392], [7.365, 5.724, 10.369], [3.974, 6.521, 4.642], [4.106, 8.723, 2.301], [8.394, 10.219, 7.846], [6.164, 8.215, 10.18], [5.174, 3.422, 1.529], [7.512, 5.623, 5.988], [8.303, 4.301, 8.591], [5.088, 0.172, 8.455], [0.017, 2.414, 3.738], [2.697, 4.224, 5.942], [6.156, 10.547, 5.94], [4.32, 0.27, 3.438], [4.99, 6.238, 0.801], [6.636, 1.849, 3.721], [3.057, 2.588, 3.715], [4.947, 3.561, 9.641], [2.705, 5.26, 1.98], [8.996, 10.392, 5.048], [1.474, 8.165, 4.271]], "Sn": [[7.816, 9.135, 6.15], [10.702, 9.275, 4.863], [1.294, 4.579, 7.367], [4.274, 10.276, 6.784], [7.902, 8.889, 9.302], [3.892, 4.545, 0.347]]}}, "run_times": ["melt and quench on the learned potential PET-MAD-S 1.6, 6 runs (97 to 102 atoms): 11,558 to 18,679 s each on 4 vCPUs (AMD EPYC).", "r²SCAN response to a field in our DFT code, 4 runs (97 to 102 atoms): 29 to 35 s each on one H100."]}